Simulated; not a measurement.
{"formula": "TiPN3", "space_group": "P-1", "property": "electric field gradients and quadrupole couplings", "method": {"name": "r²SCAN", "program": "dft", "known_error": "In our tests on 74 crystals, 83 quadrupole couplings of various elements lay typically 10% from the measured ones, and within 25% four times in five, though small ones can be far off."}, "notes": ["The gradients are for atoms at rest. Vzz is the tensor's principal value of largest size. A coupling is the size of eQVzz/h, for the isotope's tabulated quadrupole moment Q (Stone, IAEA, INDC(NDS)-0833, 2021). A site's number counts its element's sites in the structure's order."], "caution": "Some of these results are doubtful; see the notes after them.", "structure": {"cell": {"a": 2.851, "b": 5.626, "c": 6.397, "alpha": 100.5, "beta": 102.76, "gamma": 90.84}, "sites": [["Ti", "2i", 0.187, 0.3067, 0.3182], ["P", "2i", 0.4204, 0.2132, 0.8234], ["N", "2i", 0.0048, 0.7469, 0.0305], ["N", "2i", 0.3463, 0.4125, 0.6608], ["N", "2i", 0.3568, 0.9314, 0.6971]], "relaxed_in": "r²SCAN", "starting_structure": "a calculated one from the Alexandria database"}, "values": {"sites": {"Ti": {"Vzz_1e21_V_per_m2": 4.86, "asymmetry": 0.77, "isotope": "49Ti", "quadrupole_coupling_size_MHz": 29.0, "highest_NQR_line_MHz": 5.82}, "P": {"Vzz_1e21_V_per_m2": -2.99, "asymmetry": 0.82}, "N1": {"Vzz_1e21_V_per_m2": -7.78, "asymmetry": 0.89, "Vzz_axis": "along b", "isotope": "14N", "quadrupole_coupling_size_MHz": 3.85, "highest_NQR_line_MHz": 3.74}, "N2": {"Vzz_1e21_V_per_m2": 3.58, "asymmetry": 0.4, "Vzz_axis": "towards a neighbouring P", "isotope": "14N", "quadrupole_coupling_size_MHz": 1.77, "highest_NQR_line_MHz": 1.5}, "N3": {"Vzz_1e21_V_per_m2": 3.33, "asymmetry": 0.71, "Vzz_axis": "at 13° to its shortest bond (to P)", "isotope": "14N", "quadrupole_coupling_size_MHz": 1.65, "highest_NQR_line_MHz": 1.53}}}, "ground_state": {"method": "r²SCAN", "program": "dft", "energy_above_hull_meV_per_atom": 109, "magnetic_order": "none"}, "notes_on_the_results": {"notes": ["By Löwdin's projections, N1's p orbital along the axis of Vzz holds 1.69 electrons, and the two across it 1.38 each on average; N2's p orbital along the axis of Vzz holds 1.35 electrons, and the two across it 1.52 each on average; N3's p orbital along the axis of Vzz holds 1.34 electrons, and the two across it 1.49 each on average. These counts move charge from anions to cations, so they compare only between sites with like neighbours, and to about 0.03 electron. In our tests such counts followed large changes of a gradient, but not always those of about 10%.", "Where the asymmetry is near 1, Vzz's sign and axis say little.", "The remaining notes are on the crystal's structure and ground state.", "The crystal lies 109 meV per atom above another structure of this formula, one from our own calculations in space group C2/c.", "At its size, the gap in r²SCAN is typically 20 to 40% too narrow, by our tests, and can be under half the real one."]}, "run_times": {"this_property": ["r²SCAN single point with electric field gradients (10 atoms, 390 k-points): 7 s on 16 vCPUs (Intel Xeon).", "r²SCAN single point (10 atoms, 390 k-points): 12 s on 16 vCPUs (Intel Xeon).", "Together these used 5.1 vCPU-minutes."]}}